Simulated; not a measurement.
{"formula": "Zn2Ge3O8", "space_group": "P4_332", "property": "surface energy and band edges", "of": {"face": "(1 1 0)", "termination": "half a plane of Ge4O4, with 2 O at 0.16 Å beneath it as cut"}, "method": {"name": "r²SCAN on a slab, with HSE06 for the band edges that are marked so", "program": "dft", "known_error": "In our tests on ten faces, ionisation energies were on average 0.4 eV off in HSE06 and 0.8 in r²SCAN, and up to 1.1 and 1.7 too low (MgO), and seven faces' affinities 0.3 and 0.4 eV off on average, and up to 0.9 and 1.2; the surface energy is untested."}, "notes": ["The band edges are the crystal's own, and leave out the face's states in the gap.", "The cut leaves half of one plane on each side, and a face that ends in a whole plane can have very different values.", "The cut breaks 12.6 Ge–O (1.90 to 1.98 Å) and 4.2 Zn–O (2.00 Å) bonds per nm², for the two new faces together.", "The slab is bare and stoichiometric. A learned potential (PET-OMat) chose its cut and starting positions, from which r²SCAN relaxed it, with its middle held. A reconstruction may have been missed.", "The remaining notes are on the crystal's structure and ground state.", "The gap in r²SCAN is typically 20 to 30% too narrow, by our tests."], "values": {"surface_energy_J_per_m2": 1.25, "ionisation_energy_eV": 7.68, "electron_affinity_eV": 4.33, "ionisation_energy_hse06_eV": 8.51, "electron_affinity_hse06_eV": 3.93, "gap_at_face_eV": 2.75, "filled_surface_states_above_valence_top_eV": 0.59, "tensile_surface_stress_averaged_over_directions_N_per_m": -2.0, "outer_atoms_move_out_from_slab_middle_A": {"Ge": -0.56, "O": -0.01}}, "structure": {"cell": {"a": 8.217}, "sites": [["Zn", "8c", 0.0026, 0.0026, 0.0026], ["Ge", "12d", 0.125, 0.3714, 0.8786], ["O", "8c", 0.3877, 0.3877, 0.3877], ["O", "24e", 0.0986, 0.1394, 0.3959]], "relaxed_in": "r²SCAN", "starting_structure": "a calculated one from the Materials Project", "slab": {"atoms": 156, "thickness_A": 17.4, "surface_cell": {"a": 8.22, "b": 11.62, "gamma": 90.0}}}, "ground_state": {"method": "r²SCAN", "program": "dft", "energy_above_hull_meV_per_atom": 5, "magnetic_order": "none"}, "notes_on_the_results": {"notes": ["Another cut of this face gives 1.32 J/m²."]}, "run_times": {"this_property": ["The learned potential PET-OMat, first guess at the structure, which DFT may not use (52 atoms): 8 s on 4 vCPUs (Intel Xeon).", "The learned potential PET-OMat, screening and relaxations of candidate slabs, 5 runs: from 8 s (at most 128 atoms) to 4.8 min (at most 128 atoms, 1 face) on 16 vCPUs, summing to 16 min.", "r²SCAN relaxation in a fixed cell, 12 runs (cell with vacuum): from 44 s (104 atoms, 4 k-points, 6 steps) to 3.3 min (156 atoms, 4 k-points, 6 steps) on 16 vCPUs, summing to 20 min.", "r²SCAN single point, 18 runs (cell with vacuum): from 26 s (104 atoms, 4 k-points) to 5.4 min (260 atoms, 6 k-points) on 16 vCPUs (AMD EPYC), summing to 27 min.", "r²SCAN single point, 3 runs (52 atoms): from 26 s (3×3×3 k-mesh) to 73 s (42 k-points) on 4 vCPUs (AMD EPYC), summing to 2.6 min.", "r²SCAN single point with band energies, 6 runs (cell with vacuum): from 2.6 min (156 atoms, 6 k-points, bands at 14 k-points) to 12 min (260 atoms, 6 k-points, bands at 10 k-points) on 16 vCPUs (AMD EPYC), summing to 37 min.", "r²SCAN single point with band energies (52 atoms, 3×3×3 k-mesh, bands at 1 k-point): 26 s on 4 vCPUs (AMD EPYC).", "HSE06 single point with band energies (52 atoms, 3×3×3 k-mesh, bands at 1 k-point): 52 s on 32 vCPUs (AMD EPYC).", "HSE06 single point, 6 runs (cell with vacuum): from 20 min (104 atoms, 4 k-points) to 8.4 h (156 atoms, 2 k-points) on 32 vCPUs, summing to 13 h.", "Together these used 454 vCPU-hours.", "These runs were for 6 cuts of its faces together."]}}